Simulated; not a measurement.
{"formula": "Nb4MnPt5", "space_group": "P4/mmm", "property": "plasma frequency and Fermi velocity", "method": {"name": "r²SCAN", "program": "The DFT code and BoltzTraP2 26.3.1", "known_error": "In our tests on 28 metals, its plasma frequencies missed the measured ones by 13% in the median and were mostly too high, most of all in the magnets Fe and FeSn, at 1.7 and 2.6 times the measured."}, "notes": ["BoltzTraP2 interpolated the bands from 1143 irreducible k-points. The sums over the Fermi surface are at 300 K, without spin–orbit coupling. The plasma frequency is Drude's, unscreened. All electrons are taken to have one mean free path λ, which isn't calculated. Correlations that make electrons heavier are left out.", "These are the figures of the magnetic order that is given, and can change much with that order.", "The remaining notes are on the crystal's structure and ground state.", "r²SCAN can give a metal moments that are too large, or that the real one lacks, and can choose the wrong order."], "values": {"plasma_frequency_eV": 4.85, "rms_fermi_velocity_1e5_m_per_s": 5.93, "resistivity_times_mean_free_path_1e-16_ohm_m2": 13.7, "lowest_plasma_frequency_eV": 2.77, "highest_plasma_frequency_eV": 5.61, "resistivity_times_mean_free_path_along_best_axis_1e-16_ohm_m2": 10.6, "resistivity_times_mean_free_path_along_worst_axis_1e-16_ohm_m2": 32.9}, "structure": {"cell": {"a": 2.812, "c": 20.078}, "sites": [["Nb", "2g", 0, 0, 0.1938], ["Nb", "2g", 0, 0, 0.398], ["Mn", "1a", 0, 0, 0], ["Pt", "1d", 0.5, 0.5, 0.5], ["Pt", "2h", 0.5, 0.5, 0.0937], ["Pt", "2h", 0.5, 0.5, 0.2954]], "relaxed_in": "r²SCAN", "starting_structure": "a calculated one from the Alexandria database"}, "ground_state": {"method": "r²SCAN", "program": "dft", "energy_above_hull_meV_per_atom": 3, "magnetic_order": "antiferromagnetic"}, "notes_on_the_results": {"notes": ["The plasma frequency is 5.61 eV in the ab plane and 2.77 along c, with a root mean square of 4.85. On their own k-mesh, these sums have 0.41 states per eV and atom at the Fermi level.", "The resistivity times λ is 10.6 × 10⁻¹⁶ Ω m² in the ab plane and 32.9 along c, with a harmonic mean of 13.7."]}, "run_times": {"this_property": ["r²SCAN single point with band energies, 13 runs (20 atoms, 324 k-points, spin-polarised): from 38 s (bands at 44 k-points) to 2.3 min (bands at 320 k-points) on 16 vCPUs (AMD EPYC), summing to 18 min.", "BoltzTraP2, band interpolation and Boltzmann transport, 5 runs (20 atoms, 30 bands): from 7 s (44 irreducible k-points) to 18 s (1,143 irreducible k-points) on 4 vCPUs (AMD EPYC), summing to 54 s.", "Together these used 4.9 vCPU-hours."]}}